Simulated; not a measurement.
{"formula": "Hf3GaCN", "space_group": "P-3m1", "property": "optical response and colour of a metal", "method": {"name": "r²SCAN", "program": "dft", "known_error": "In our tests on 21 metals, its reflectance near 633 nm missed the measured one by 4 percentage points in the median, but by 19 to 28 in copper, TiN and AuAl₂, and in an earlier test by 38 in VN."}, "notes": ["The spectrum is that of independent particles, without local fields or spin–orbit coupling. The free electrons' damping isn't calculated, but taken as 0.1 eV. The transitions between bands are smeared by 0.1 eV, and their lifetimes, which would smooth peaks and dips, are left out.", "A reflectance is a flat surface's at normal incidence, and the colour is that of its mirror reflection in daylight. They and ε are means over polarisations. The film is free-standing and has that mean ε, and the sunlight is AM1.5G. The sphere is far smaller than the wavelength, and a value for a range is a mean over photon energy.", "The lowest plasmon is taken as the first energy at which ε₁ rises through zero with an ε₂ under 2, or under 5 if that zero is sharp. The strongest peak of energy loss can lie far higher. Over 8 eV ε₁ often grazes zero, so the plasmon can be many eV wide, and another zero could have counted. Its energy hasn't been tested against measurement."], "values": {"unscreened_plasma_energy_of_free_electrons_eV": 3.24, "least_unscreened_plasma_energy_over_polarisations_eV": 1.93, "polarisation_of_plasmon_and_onset": "across c", "lowest_plasmon_eV": 17.99, "interband_onset_eV": null, "reflectance_percent": {"450 nm": 52, "550 nm": 54, "633 nm": 54, "650 nm": 54}, "permittivity_at_633_nm": {"ε1": 2.2, "ε2": 22}, "interband_ε2": {"0.5 eV": 53, "0.75 eV": 40, "1 eV": 33, "1.25 eV": 28, "1.5 eV": 21, "2 eV": 22, "3 eV": 11, "5 eV": 7.4}, "colour_CIELAB": {"L*": 78, "a*": -1, "b*": 2, "C*": 2}, "sunlight_absorbed_by_an_opaque_piece_percent": 44, "daylight_through_a_10_nm_film_percent": 22, "width_of_hyperbolic_range_eV": 0.0, "absorption_of_a_small_sphere_in_water_um2_per_um3": {"400 to 700 nm": 16, "700 to 1350 nm": 5.4}, "mean_interband_ε2_from_800_to_2500_nm": 34}, "structure": {"cell": {"a": 3.253, "c": 19.041}, "sites": [["Hf", "1a", 0, 0, 0], ["Hf", "1b", 0, 0, 0.5], ["Hf", "2d", "1/3", "2/3", 0.1339], ["Hf", "2d", "1/3", "2/3", 0.365], ["Ga", "2c", 0, 0, 0.2478], ["C", "2d", "1/3", "2/3", 0.573], ["N", "2d", "1/3", "2/3", 0.933]], "relaxed_in": "r²SCAN", "starting_structure": "a calculated one from the Open Quantum Materials Database"}, "ground_state": {"method": "r²SCAN", "program": "dft", "energy_above_hull_meV_per_atom": 66, "magnetic_order": "none"}, "notes_on_the_results": {"notes": ["The free electrons' plasma energy is 3.24 eV (3.7 across c and 1.9 along c). The plasmon is given for light polarised across c, where the crystal conducts best. That polarisation's ε₁ first rises through zero at 1.58 eV, but with an ε₂ of 22 that is too damped to count as a plasmon. The lowest zero that is sharp, or has little loss, is the plasmon at 17.99 eV.", "For light polarised across c, the ε₂ of the transitions between bands is already over 1 at 0.3 eV, the lowest energy that is looked at, so no onset is given. A clear window, in which it stays under 1 just above the plasmon, is looked for only where the plasmon lies under 5 eV.", "The absorption of a small sphere of it in water has no strong, clear peak between 0.5 and 5 eV, but rises to 53 μm² per μm³ by 5 eV. The sphere's plasmon needs ε₁ near −3.5 and a small ε₂.", "From 0.55 eV to 1.58 eV, ε₁ is negative for one polarisation and positive for another, and that is the widest of several such stretches. But to count as hyperbolic it has to be larger in size than ε₂ in both, and no such range is 0.05 eV wide. Within that stretch it comes nearest at 0.79 eV, where ε is −7.3 + 42i across c and 6.7 + 39i along c."]}, "run_times": {"this_property": ["r²SCAN single point with independent-particle optics (12 atoms, 441 k-points, 185 bands, k·p interpolation between the k-points): 2.6 min on 4 vCPUs (AMD EPYC)."]}}